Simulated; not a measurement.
{"formula": "MgZnTe2", "space_group": "Pnma", "property": "electric field gradients and quadrupole couplings", "method": {"name": "r²SCAN+rVV10", "program": "dft", "known_error": "In our tests on 74 crystals, 83 quadrupole couplings of various elements lay typically 10% from the measured ones, and within 25% four times in five, though small ones can be far off."}, "notes": ["The gradients are for atoms at rest. Vzz is the tensor's principal value of largest size. A coupling is the size of eQVzz/h, for the isotope's tabulated quadrupole moment Q (Stone, IAEA, INDC(NDS)-0833, 2021). A site's number counts its element's sites in the structure's order.", "Spin–orbit coupling is left out, which can move the gradients at and beside Te. In our tests it moved some heavy elements' by next to nothing, and Bi's in Bi₂Se₃ by over half.", "The remaining notes are on the crystal's structure and ground state.", "The gap in r²SCAN+rVV10 is typically 20 to 30% too narrow, by our tests.", "With spin–orbit coupling a gap in r²SCAN+rVV10 is usually too narrow, so it needn't be nearer the real one than the gap without."], "caution": "Some of these results are doubtful; see the notes after them.", "structure": {"cell": {"a": 11.2, "b": 4.424, "c": 11.513}, "sites": [["Mg", "4c", 0.0399, 0.25, 0.1249], ["Zn", "4c", 0.1137, 0.25, 0.5491], ["Te", "4c", 0.3453, 0.25, 0.5339], ["Te", "4c", 0.4765, 0.25, 0.1437]], "relaxed_in": "r²SCAN+rVV10", "starting_structure": "a calculated one from the Alexandria database"}, "values": {"sites": {"Mg": {"Vzz_1e21_V_per_m2": 0.89, "asymmetry": 0.47, "isotope": "25Mg", "quadrupole_coupling_size_MHz": 4.28, "highest_NQR_line_MHz": 1.24}, "Zn": {"Vzz_1e21_V_per_m2": 1.51, "asymmetry": 0.65, "Vzz_axis": "along c", "isotope": "67Zn", "quadrupole_coupling_size_MHz": 4.47, "highest_NQR_line_MHz": 1.25}, "Te1": {"Vzz_1e21_V_per_m2": 15.6, "asymmetry": 0.03}, "Te2": {"Vzz_1e21_V_per_m2": 7.08, "asymmetry": 0.84}}}, "ground_state": {"method": "r²SCAN+rVV10", "program": "dft", "energy_above_hull_meV_per_atom": 144, "magnetic_order": "none"}, "notes_on_the_results": {"notes": ["Where the asymmetry is near 1, Vzz's sign and axis say little.", "The remaining notes are on the crystal's structure and ground state.", "Another structure of this formula, one from Alexandria in space group I-42d, lies 128 meV per atom below the crystal."]}, "run_times": {"this_property": ["r²SCAN+rVV10 single point with electric field gradients (16 atoms, 84 k-points): 19 s on 16 vCPUs (Intel Xeon)."]}}